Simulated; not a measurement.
{"formula": "ZnSb", "space_group": "Imm2", "property": "Bader charges", "method": {"name": "r²SCAN+rVV10, with Bader's analysis of the density", "program": "our DFT code", "known_error": "In our tests on over 100 crystals, our DFT code's and VASP's mean charges of an element differed by 0.01 e in the median, and by about 0.3 e at most, in perchlorates, where our DFT code's match a calculation with all the electrons."}, "notes": ["A Bader charge is not an oxidation state: in a salt it's usually smaller, and in an alloy it also counts how the atoms share the space.", "Our own script averages the atoms' charges, and gives any maximum of the density on a bond between two like atoms of a non-metal or metalloid to those atoms.", "Electrons between the atoms, as in an electride, count as an atom's unless the density has a maximum there.", "The values leave out spin–orbit coupling."], "caution": "The crystal's structure or ground state is in some doubt; see the notes after the results.", "structure": {"cell": {"a": 3.196, "b": 4.476, "c": 7.091}, "sites": [["Zn", "2a", 0, 0, 0], ["Sb", "2b", 0, 0.5, 0.189]], "relaxed_in": "r²SCAN+rVV10", "starting_structure": "a calculated one from the Alexandria database"}, "values": {"mean_charges_e": {"Zn": 0.32, "Sb": -0.32}, "mean_basin_volumes_Å3": {"Zn": 17.8, "Sb": 32.9}}, "ground_state": {"method": "r²SCAN+rVV10", "program": "our DFT code", "energy_above_hull_meV_per_atom": 39, "magnetic_order": "none"}, "notes_on_the_results": {"notes": ["The remaining notes are on the crystal's structure and ground state.", "The crystal lies 39 meV per atom above another structure of this formula, a measured one (COD 9008882) in space group Pbca."]}, "run_times": {"this_property": ["Our DFT code, r²SCAN+rVV10 single point with Bader charges (2 atoms, 4,608 k-points): 33 s on 4 vCPUs (Intel Xeon)."]}}